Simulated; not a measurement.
{"formula": "TiS2", "space_group": "P-3m1", "property": "band gap under pressure", "method": {"name": "r²SCAN+rVV10, from cells of slightly less and more volume with the shape and atoms relaxed, at 0 K", "program": "dft", "known_error": "In our tests of r²SCAN on nine mostly stiff crystals without moments, the gap's dE/d ln V was on average 1.0 eV from the measured one and its dE/dP 7 meV per GPa, though a soft crystal's error per GPa can be many times that."}, "notes": ["Its molecules, chains or layers are only weakly bound to one another, so the modulus, and any slope per GPa, is rough."], "caution": "Some of these results are doubtful; see the notes after them.", "values": {"gap_slope_with_pressure_meV_per_GPa": -56.5, "gap_slope_with_log_volume_eV": 1.84, "least_direct_gap_slope_with_log_volume_eV": 0.46, "hydrostatic_bulk_modulus_GPa": 32.5}, "measured": ["The measured bulk modulus is 45.9 GPa, by x-ray diffraction under pressure (from the paper “High Pressure X-ray Diffraction Study of Titanium Disulfide”).", "A bulk modulus that is fitted to volumes under pressure depends on how fast the fit lets it rise with pressure, and can be off by several per cent. At room temperature it also tends to lie below its value at 0 K.", "Measured: bulk modulus 45.9 GPa."], "structure": {"cell": {"a": 3.411, "c": 5.74}, "sites": [["Ti", "1a", 0, 0, 0], ["S", "2d", "1/3", "2/3", 0.2448]], "relaxed_in": "r²SCAN+rVV10", "starting_structure": "a calculated one from the Materials Project"}, "ground_state": {"method": "r²SCAN+rVV10", "program": "dft", "energy_above_hull_meV_per_atom": 0, "band_gap_eV": 0.13, "magnetic_order": "none"}, "notes_on_the_results": {"notes": ["With 1% less and more volume (steps of 0.01 in ln V), and the shape and atoms relaxed, the pressure changes by +0.34 and −0.31 GPa, which is a bulk modulus of 32.5 GPa. Each 1% of volume changes a by 0.13% and c by 0.74%.", "The r²SCAN+rVV10 gap changes by −18 meV when squeezed and by +18 meV when stretched, so dE/d ln V is 1.84 eV and dE/dP is −56.5 meV per GPa.", "The least direct gap changes by −4 meV when squeezed and by +5 meV when stretched, so its dE/d ln V is 0.46 eV and its dE/dP is −14.0 meV per GPa.", "A slope of under 1 eV in the volume is within the method's error, so even its sign is unsure.", "The remaining notes are on the crystal's structure and ground state.", "The crystal's relaxation began in space group P-3m1 with 9 atoms in the primitive cell, and ended within 0.03 Å of a smaller cell in that group.", "In r²SCAN+rVV10, a gap as narrow as this crystal's is often half the real one, or less."]}, "run_times": {"this_property": ["r²SCAN+rVV10 relaxation in a fixed cell, 5 runs (3 atoms, 847 k-points): from 7 s (1 step) to 12 s (3 steps) on 4 vCPUs (AMD EPYC), summing to 47 s.", "r²SCAN+rVV10 single point with band energies, 2 runs (3 atoms, 450 k-points): 9 s (bands at 232 k-points) and 9 s (bands at 239 k-points) on 4 vCPUs (AMD EPYC).", "Together these used 4.3 vCPU-minutes."]}}